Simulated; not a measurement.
{"formula": "C9H6CoN6O2", "space_group": "C2/m", "property": "band gap and magnetic moments under pressure", "method": {"name": "r²SCAN+rVV10, from cells of slightly less and more volume with the shape and atoms relaxed, at 0 K", "program": "dft", "known_error": "In our tests of r²SCAN on nine mostly stiff crystals without moments, the gap's dE/d ln V was on average 1.0 eV from the measured one and its dE/dP 7 meV per GPa, though a soft crystal's error per GPa can be many times that, and those tests say nothing of a magnet's slopes."}, "notes": ["Its molecules, chains or layers are only weakly bound to one another, so the modulus, and any slope per GPa, is rough.", "The remaining notes are on the crystal's structure and ground state.", "r²SCAN makes azides too stable beside N₂. So an azide can seem stable though the real one would release energy by giving off N₂.", "Without a U, the gap in r²SCAN+rVV10 of a compound with moments on an open d shell can be several times too narrow.", "r²SCAN+rVV10 can choose the wrong magnetic order, or give one to a crystal that really has none."], "caution": "Some of these results are doubtful; see the notes after them.", "structure": {"cell": {"a": 14.228, "b": 7.04, "c": 11.25, "beta": 117.32}, "sites": [["Co", "4e", 0.25, 0.25, 0], ["C", "4i", 0.1247, 0, 0.3659], ["C", "4i", 0.1312, 0, 0.6169], ["C", "4i", 0.1443, 0, 0.7567], ["C", "8j", 0.1238, 0.1719, 0.4267], ["C", "8j", 0.1272, 0.1705, 0.5517], ["C", "8j", 0.1454, 0.1535, 0.1788], ["O", "8j", 0.151, 0.1596, 0.811], ["N", "4i", 0.1324, 0, 0.244], ["N", "4i", 0.3393, 0, 0.0259], ["N", "4i", 0.4301, 0, 0.1082], ["N", "4i", 0.4827, 0, 0.8114], ["N", "8j", 0.1646, 0.0976, 0.0814], ["H", "8j", 0.12, 0.3055, 0.3773], ["H", "8j", 0.1272, 0.3027, 0.6012], ["H", "8j", 0.1389, 0.2993, 0.2028]], "relaxed_in": "r²SCAN+rVV10", "starting_structure": "a measured one from the Crystallography Open Database"}, "values": {"gap_slope_with_pressure_meV_per_GPa": -3.3, "gap_slope_with_log_volume_eV": 0.05, "least_direct_gap_slope_with_log_volume_eV": 0.19, "log_moment_slope_with_log_volume": 0.05, "hydrostatic_bulk_modulus_GPa": 15.1}, "ground_state": {"method": "r²SCAN+rVV10", "program": "dft", "energy_above_hull_meV_per_atom": 270, "band_gap_eV": 1.5, "magnetic_order": "ferromagnetic", "kind_of_order_is_decided_in_this_method": false}, "notes_on_the_results": {"notes": ["With 2% less and more volume (steps of 0.02 in ln V), and the shape and atoms relaxed, in the same magnetic order, the pressure changes by +0.29 and −0.32 GPa, which is a bulk modulus of 15.1 GPa. Each 1% of volume changes a by 1.23%, b by −0.01% and c by −0.01%, and the angles too.", "The r²SCAN+rVV10 gap changes by 0 meV when squeezed and by +2 meV when stretched, so dE/d ln V is 0.05 eV and dE/dP is −3.3 meV per GPa. The two sides differ, so that slope is rough.", "The least direct gap changes by −3 meV when squeezed and by +5 meV when stretched, so its dE/d ln V is 0.19 eV and its dE/dP is −12.6 meV per GPa.", "The integral of the spin density's size, which is 0.13 μB per atom, changes by −0.10% when squeezed and by +0.11% when stretched, so d ln m/d ln V is 0.05. The net moment doesn't change.", "Its elastic constants didn't settle whether the structure is mechanically stable, and these results are for it with its symmetry kept.", "A slope of under 1 eV in the volume is within the method's error, so even its sign is unsure.", "The remaining notes are on the crystal's structure and ground state.", "The magnetic order is undecided, since the lowest states are too close to rank with confidence."]}, "run_times": {"this_property": ["r²SCAN+rVV10 relaxation in a fixed cell, 9 runs (48 atoms, 100 k-points, spin-polarised): from 48 s (1 step) to 3.0 min (8 steps) on 16 vCPUs (AMD EPYC), summing to 19 min.", "r²SCAN+rVV10 single point with band energies, 3 runs (48 atoms, 100 k-points, spin-polarised): from 40 s (bands at 36 k-points) to 50 s (bands at 51 k-points) on 16 vCPUs (AMD EPYC), summing to 2.3 min.", "Together these used 5.6 vCPU-hours."]}}